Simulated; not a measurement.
{"formula": "CaTiO3", "space_group": "R-3", "property": "band gap under pressure", "method": {"name": "r²SCAN, from cells of slightly less and more volume with the shape and atoms relaxed, at 0 K", "program": "dft", "known_error": "In our tests of r²SCAN on nine mostly stiff crystals without moments, the gap's dE/d ln V was on average 1.0 eV from the measured one and its dE/dP 7 meV per GPa, though a soft crystal's error per GPa can be many times that."}, "notes": ["The remaining notes are on the crystal's structure and ground state.", "In a wide-gap oxide of Ti, V, Nb, Ta, Mo or W, the gap in r²SCAN is typically 0 to 15% below the measured edge of absorption, by our tests."], "structure": {"cell": {"a": 5.285, "c": 15.009}, "sites": [["Ca", "6c", 0, 0, 0.1369], ["Ti", "6c", 0, 0, 0.3504], ["O", "18f", 0.0099, 0.3986, 0.9252]], "relaxed_in": "r²SCAN", "starting_structure": "a calculated one from the Materials Project"}, "values": {"gap_slope_with_pressure_meV_per_GPa": 10.8, "gap_slope_with_log_volume_eV": -1.6, "least_direct_gap_slope_with_log_volume_eV": -1.63, "hydrostatic_bulk_modulus_GPa": 148}, "measured": ["Measured on CaTiO3 (perovskite, Pnma): bulk modulus 177 GPa (adiabatic aggregate value).", "Measured on CaTiO3 (perovskite, Pnma): bulk modulus 177 GPa (adiabatic).", "Measured on CaTiO3 (orthorhombic perovskite, Pnma): bulk modulus 181 GPa (300 K, high-pressure XRD equation of state)."], "ground_state": {"method": "r²SCAN", "program": "dft", "energy_above_hull_meV_per_atom": 49, "band_gap_eV": 4.15, "magnetic_order": "none"}, "notes_on_the_results": {"notes": ["With 2% less and more volume (steps of 0.02 in ln V), and the shape and atoms relaxed, the pressure changes by +3.08 and −2.83 GPa, which is a bulk modulus of 148 GPa. Each 1% of volume changes a by 0.26% and c by 0.48%.", "The r²SCAN gap changes by +32 meV when squeezed and by −32 meV when stretched, so dE/d ln V is −1.60 eV and dE/dP is 10.8 meV per GPa.", "The least direct gap changes by +32 meV when squeezed and by −33 meV when stretched, so its dE/d ln V is −1.63 eV and its dE/dP is 11.1 meV per GPa.", "The remaining notes are on the crystal's structure and ground state.", "The crystal lies 49 meV per atom above another structure of this formula, a measured one (COD 1567488) in space group Pnma."]}, "run_times": {"this_property": ["r²SCAN relaxation in a fixed cell, 5 runs (10 atoms, 7×7×7 k-mesh): from 5 s (1 step) to 11 s (5 steps) on 16 vCPUs (AMD EPYC), summing to 39 s.", "r²SCAN single point with band energies, 3 runs (10 atoms, 98 k-points, bands at 52 k-points): 10 to 11 s each on 4 vCPUs (AMD EPYC), summing to 31 s.", "Together these used 12 vCPU-minutes."]}}